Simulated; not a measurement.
{"formula": "CaLa4Y4", "space_group": "P-1", "property": "a calculation that gave no result", "of": {"calculation": "the analysis of the shells"}, "method": {"name": "the analysis of the shells, for the crystal as relaxed in r²SCAN", "program": "dft"}, "caution": "The crystal's structure or ground state is in some doubt; see the notes after the results.", "structure": {"cell": {"a": 6.917, "b": 9.382, "c": 10.836, "alpha": 105.4, "beta": 99.7, "gamma": 96.94}, "sites": [["Ca", "2i", 0.0022, 0.2598, 0.2575], ["La", "2i", 0.134, 0.3551, 0.6088], ["La", "2i", 0.2216, 0.9544, 0.3967], ["La", "2i", 0.3341, 0.0693, 0.7464], ["La", "2i", 0.4047, 0.6526, 0.9458], ["Y", "2i", 0.0587, 0.314, 0.9362], ["Y", "2i", 0.2678, 0.0292, 0.0635], ["Y", "2i", 0.3312, 0.5781, 0.2511], ["Y", "2i", 0.4578, 0.6909, 0.5949]], "relaxed_in": "r²SCAN", "starting_structure": "a calculated one from the Alexandria database"}, "ground_state": {"method": "r²SCAN", "program": "dft", "energy_above_hull_meV_per_atom": 55, "magnetic_order": "antiferromagnetic"}, "notes_on_the_results": {"notes": ["The DFT code has no result, since this run didn't finish.", "The remaining notes are on the crystal's structure and ground state.", "DFT often gives a metal weak moments that the real one lacks, so this one's may not be real."]}, "run_times": {"this_calculation": ["r²SCAN single point with density of states (36 atoms, 4×4×4 k-mesh, 7×7×7 k-mesh for the density of states, spin-polarised): 57 min on 32 vCPUs (AMD EPYC).", "r²SCAN single point with density of states, with its SCF unconverged, 2 runs (36 atoms, 6×6×6 k-mesh, 7×7×7 k-mesh for the density of states, spin-polarised): 44 min to 3.3 h each on 32 vCPUs.", "r²SCAN single point with density of states, out of memory (36 atoms, 6×6×6 k-mesh, 7×7×7 k-mesh for the density of states, spin-polarised): 5 s on 32 vCPUs (AMD EPYC).", "Together these used 159 vCPU-hours."]}}